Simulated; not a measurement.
{"formula": "K2LaPuO4", "space_group": "P2/m", "property": "magnetic ground state among collinear orders", "method": {"name": "r²SCAN+U (U = 1 eV on Pu)", "program": "dft", "known_error": "Our tests don't give its error for the magnetic order of a compound of Np or Pu, and it can choose the wrong order, or give one to a crystal that really has none."}, "notes": ["The moments are spins alone, and a site's is that within a sphere whose radius is about 0.4 of its atom's shortest bond.", "A label such as O2 counts that element's sites, in the structure's order.", "The values with spin–orbit coupling rest on a further run, with no atom moved and the spins started along c. All the others leave it out. A small change in an actinide's spin doesn't show that the coupling matters little.", "The moments on plutonium are the spins alone, without the orbital moment, which opposes the spin and is usually as large or larger. The real moments on plutonium, and their order, may be quite different, or they may vanish. With five 5f electrons plutonium's real moment is about 1 μB at most, and with six it is zero, so a larger spin here doesn't mean a larger real moment.", "With spin–orbit coupling a gap in r²SCAN+U is usually too narrow, so it needn't be nearer the real one than the gap without."], "caution": "Some of these results are doubtful; see the notes after them.", "values": {"magnetic_order": "antiferromagnetic", "kind_of_order_is_decided_in_this_method": true, "net_moment_μB_per_formula_unit": 0.0, "site_moments_μB": {"Pu": [4.43, -4.43], "O2": [0.03, -0.03]}, "with_spin_orbit": {"sizes_of_spin_moments_μB": {"Pu": 4.27}}, "without_it_on_the_same_k_points": {"sizes_of_spin_moments_μB": {"Pu": 4.43}}, "list_of_orders": [{"order": "spins opposed in none of the Pu–Pu pairs at 3.65 Å, all at 6.36 Å and none at 6.57 Å", "energy_meV_per_magnetic_atom": -0.7}, {"order": "the ground state's order (spins opposed in none of the Pu–Pu pairs at 3.65 Å, all at 6.36 Å and all at 6.57 Å)", "energy_meV_per_magnetic_atom": -0.7}, {"order": "parallel spins", "energy_meV_per_magnetic_atom": 0}, {"order": "spins opposed in none of the Pu–Pu pairs at 3.65 Å, none at 6.36 Å and all at 6.57 Å", "energy_meV_per_magnetic_atom": 0.0}, {"order": "spins opposed in all of the Pu–Pu pairs at 3.65 Å, all at 6.36 Å and all at 6.57 Å", "energy_meV_per_magnetic_atom": 0.7}]}, "structure": {"cell": {"a": 6.359, "b": 3.654, "c": 6.569, "beta": 109.08}, "sites": [["K", "1a", 0, 0, 0], ["K", "1e", 0.5, 0.5, 0], ["La", "1f", 0, 0.5, 0.5], ["Pu", "1g", 0.5, 0, 0.5], ["O", "2m", 0.2363, 0, 0.6935], ["O", "2n", 0.2753, 0.5, 0.3091]], "relaxed_in": "r²SCAN+U (U = 1 eV on Pu)", "starting_structure": "a calculated one from the Alexandria database"}, "ground_state": {"method": "r²SCAN+U", "program": "dft", "energy_above_hull_meV_per_atom": 2}, "notes_on_the_results": {"notes": ["By their coarse meshes of k-points, the list's energies can be several meV off.", "Spins are parallel out to 3.65 Å, and opposed in all of the Pu–Pu pairs at 6.36 Å and in all at 6.57 Å. The spins form alternating (1 0 −1) layers, 5.3 Å apart.", "This is the lowest state found from ten collinear starts. The list's distances and energies, per Pu, are from rougher runs with fewer k-points, on the structure relaxed from parallel spins. With the full k-points, and relaxed only where that promised a gain, this state lies 0.7 meV per Pu below parallel spins. Relaxing this order promised next to no gain, so its structure is the one to which the parallel start relaxed. The list leaves out further states, from +0.2 up.", "The electrons with a U may settle in several states, and this is the lowest that a search found in this cell."]}}